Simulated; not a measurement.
{"formula": "EuMoH5", "space_group": "P2_1/m", "property": "band gap", "method": {"name": "HSE06, without phonons or spin–orbit coupling", "program": "our DFT code", "known_error": "In our tests on three rock-salt chalcogenides of divalent europium, HSE06's gap was 1 to 1.5 eV narrower than the measured one, and we have no test on its other compounds."}, "notes": ["The least direct gap is taken within one spin.", "With divalent europium this gap depends on the code: VASP's is usually about 0.3 eV narrower than our DFT code's.", "HSE06's band edges were sought on its k-mesh, at points where the ground state's bands lie at or near their edges, and where its own levels pointed to a narrower gap. So a place that symmetry doesn't fix is usually taken from those bands, and is only rough.", "HSE06 with spin–orbit coupling isn't set up here for magnets.", "Coordinates of k are in the reciprocal axes of the conventional cell.", "The remaining notes are on the crystal's structure and ground state.", "r²SCAN can make the volume of a compound of divalent Eu 5% too small.", "r²SCAN can choose the wrong magnetic order in a metal."], "caution": "Some of these results are doubtful; see the notes after them.", "values": {"band_gap_eV": 0.53, "gap_type": "indirect", "valence_top_at": "near k = (0.09, 0.48, 0.35)", "conduction_bottom_at": "Γ", "least_direct_gap_eV": 0.75, "least_direct_gap_at": "zone-boundary point k = (0, 0.5, 0.5)", "band_gap_with_spin_orbit_eV": null}, "structure": {"cell": {"a": 4.616, "b": 4.91, "c": 12.079, "beta": 90.59}, "sites": [["Eu", "2e", 0.2339, 0.25, 0.4039], ["Eu", "2e", 0.7454, 0.25, 0.0963], ["Mo", "2e", 0.2402, 0.25, 0.6867], ["Mo", "2e", 0.7014, 0.25, 0.815], ["H", "2e", 0.4369, 0.25, 0.921], ["H", "2e", 0.9484, 0.25, 0.5812], ["H", "4f", 0.0214, 0.51, 0.2473], ["H", "4f", 0.1916, 0.51, 0.0792], ["H", "4f", 0.3255, 0.0225, 0.5782], ["H", "4f", 0.4849, 0.516, 0.7446]], "relaxed_in": "r²SCAN", "starting_structure": "a guess, made by putting other elements into another crystal's structure, and relaxing or resizing it with learned potentials"}, "ground_state": {"method": "r²SCAN", "program": "our DFT code", "energy_above_hull_meV_per_atom": 0, "band_gap_eV": 0.0, "magnetic_order": "ferromagnetic", "kind_of_order_is_decided_in_this_method": false}, "notes_on_the_results": {"notes": ["Both edges belong to the majority spin.", "HSE06 can hold up moments and open a false gap in a compound of a 4d or 5d metal that is really a metal, as many ruthenates and molybdates are.", "The structure was relaxed as a metal's, since r²SCAN leaves it no gap.", "The remaining notes are on the crystal's structure and ground state.", "The magnetic order is undecided, since the lowest states are too close to rank with confidence.", "r²SCAN puts europium's filled 4f states too high, which often closes a gap, and then makes its magnetic order unreliable. In that functional the crystal's electrons nearly fill whole bands, so the real one may well be a semiconductor."]}, "run_times": {"this_property": ["Our DFT code, HSE06 single point with band energies, 3 runs (28 atoms, 60 k-points, spin-polarised): from 2.8 min (bands at 5 k-points) to 3.8 min (bands at 14 k-points) on 16 vCPUs (Intel Xeon), summing to 9.9 min.", "Our DFT code, PBEsol+U single point, 2 runs (28 atoms, 12 k-points, spin-polarised): 8 to 15 s each on 4 vCPUs.", "Our DFT code, PBEsol+U search for the lowest filling of the orbitals (28 atoms, 12 k-points, spin-polarised, light settings): 3.1 min on 4 vCPUs (Intel Xeon).", "Together these used 2.9 vCPU-hours."]}}